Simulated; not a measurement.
{"step": "Ta((CH3)3CN)(N(CH3)2)2N* → Ta((CH3)3CN)(N(CH3)2)N* + N(CH3)2*", "face": "ε-TaN(10-11)", "about": "Part of a network of reactions for the thermal atomic layer deposition of TaN on itself. The slab was cut from the crystal at rev-vdW-DF2's lattice (a = 5.210, c = 2.913 Å), and is 9.2 Å thick, with its lowest 58% of atoms held and N outermost. In rev-vdW-DF2 it had the lowest surface energy of 12 endings with the film's own formula, of 4 low-index faces that aren't polar, each in its smallest cell. In rev-vdW-DF2's tests of this slab with Cl, CO and an adatom, a finer k-mesh than the energies' moved an energy of adsorption by up to 0.02 eV (0.7%), a wider cell (where the site was the same) by 0.006 eV (0.3%), and more held layers by 0.03 eV (1.1%), where the percentages are of those energies' mean size. Vibrations are taken on a rigid slab, so by the reduced mass the stretch of a bond to one of its N, other than H's, can be a quarter or more too low. The film is taken to be this form of the crystal, though it may grow in another, or be amorphous.", "method": "Plane-wave PAW DFT in our DFT code. rev-vdW-DF2 made the structures and vibrations, from starts that learned potentials proposed, and r²SCAN+rVV10, optB88-vdW and RPBE are single points on those structures. optB88-vdW is close kin to rev-vdW-DF2, so their agreement shows little, and RPBE has no dispersion, so it binds large fragments too weakly. A star marks what is adsorbed. Each fragment is alone in its cell on a clean face, where a film that grows is crowded and rough. Energies are electronic, with no zero-point energy unless they say so. The slab is Ta84N84, with its lowest 98 atoms held, in a cell of 1.96 nm² by 27.5 Å, with a dipole correction. Its k-mesh is 2×2 shifted for structures and 2×2 shifted for energies, which are extrapolated from a Gaussian smearing of 0.2 eV. Each energy had a search for lower electronic states. rev-vdW-DF2's also tested for a magnet, and the other methods have spin only where it found one. Wavenumbers are with the slab held still, so by the reduced mass the stretch of a bond to one of its atoms is too low, by up to about half where that atom is much the lighter. Reactants and products are each at their lowest found, and apart, from runs that aren't among those timed here. Atoms count as bonded within 1.22 times the sum of their covalent radii plus 0.1 Å, and hollows of different stacking aren't told apart.", "search": "The learned potential PET-MAD began 18 scans and 40 guesses with the bonds half made, and refined the lowest, which it also tried at 24 other places. Another learned potential climbed from 32 copies of the lowest tops. DFT tried 2 of the lowest paths, and a lower one may exist. Moves between sites and conformers are taken to be faster than the step. One calculator jumped between all these structures, which is the likely cause of any warning on its trajectory's energy.", "known_errors": ["Against 15 barriers of small molecules on Ru, Rh, Ir and NiAl, derived from measurements (three are those of functionals that match molecular beams, one of them RPBE), the mean absolute error was 0.41 eV (46% of the mean size) in rev-vdW-DF2, 0.50 (55%) in r²SCAN+rVV10, 0.35 (39%) in optB88-vdW and 0.16 (18%) in RPBE. On average rev-vdW-DF2 put the 7 from the gas 0.56 eV (77%) too low, the 5 splittings on the surface 0.29 eV (31%) too low and the 3 recombinations 0.28 eV (22%) too high. In rev-vdW-DF2, 29 differences between them of over 0.2 eV (0.87 on average) were 58% off, and 86% had the right sign. So rev-vdW-DF2 missed our pass mark (0.2 eV and 25%, with differences under 50% off and 85% right in sign). RPBE met it. Trends between faces are barely tested. No measured case had a halogen, a precursor or a large ligand, or was on Mo or a silicide.", "In all 26 whole reactions that were checked against tabulated enthalpies (of metal halides, carbonyls and RuO₄), all four methods put the way from the gaseous precursor to the film too far uphill, by a mean 1.6 to 1.9 eV a molecule (47% to 57% of the mean size). Their spread doesn't show this error, and how it's shared among the steps is unknown.", "A random 162 steps were searched again on PET-MAD alone, about three times as hard and from another seed. In rev-vdW-DF2 its top was over 0.1 eV lower (about 14% of a typical barrier) in 24, and that much higher in 11. Only 10 of the lower ones were converged saddles that lead to the products, and those were at most 0.5 eV lower.", "As a test of the program alone, VASP made r²SCAN+rVV10 single points on the same structures for 1099 steps of smaller fragments without spin. Its barriers differed from our DFT code's by a mean 0.004 eV (0.6% of their mean size), and by at most 0.03."], "outcome": "The top is a saddle that was converged on DFT's forces, with a negative curvature along its mode. DFT relaxations from its two sides gave the structures before and after it. Those could stop at 0.05 eV/Å, so either may be a shelf and no true minimum.", "top_above_the_reactants_eV": {"rev-vdW-DF2": 0.3, "r²SCAN+rVV10": 0.31, "optB88-vdW": 0.39, "RPBE": 0.84, "range": "0.54 eV, 117% of their mean size (0.09 eV without RPBE)"}, "reaction_energy_eV": {"rev-vdW-DF2": -0.95, "r²SCAN+rVV10": -1.02, "optB88-vdW": -0.84, "RPBE": -0.71, "range": "0.31 eV, 35% of their mean size (0.18 eV without RPBE)", "signs": "agree"}, "rates": {"about": "By transition-state theory, at kT/h over the highest in free energy of the top and the two sides, with no tunnelling, diffusion or count of equivalent paths. Where two fragments meet, a constant is per site, and is to be multiplied by both coverages. The adsorbate's atoms vibrate harmonically on a rigid slab, with imaginary modes and those under 50 cm⁻¹ raised to that, which understates the entropy of what is loosely bound.", "°C": [200, 300, 400], "forward": {"rev-vdW-DF2_zero_point_change_to_the_top_eV": 0.03, "rev-vdW-DF2_prefactor_over_the_top_at_300_°C_per_s": "1.9e+11", "log10_rate_constant_per_s": {"rev-vdW-DF2": [7.8, 8.4, 8.8], "r²SCAN+rVV10": [7.6, 8.2, 8.6], "optB88-vdW": [6.8, 7.6, 8.1], "RPBE": [2.1, 3.6, 4.7], "range": [5.7, 4.8, 4.1], "range_without_RPBE": [1.0, 0.8, 0.7]}}, "backward": {"rev-vdW-DF2_zero_point_change_to_the_top_eV": 0.02, "rev-vdW-DF2_prefactor_over_the_top_at_300_°C_per_s": "2.1e+11", "log10_rate_constant_per_s": {"rev-vdW-DF2": [-2.1, 0.2, 1.8], "r²SCAN+rVV10": [-3.0, -0.5, 1.2], "optB88-vdW": [-1.9, 0.4, 2.0], "RPBE": [-5.3, -2.4, -0.4], "range": [3.4, 2.8, 2.4], "range_without_RPBE": [1.1, 0.9, 0.8]}}}, "in_rev-vdW-DF2": {"apart": {"Ta((CH3)3CN)(N(CH3)2)2N*": "Ta to 1 N and 2 Ta; N to 1 Ta; N to 2 Ta", "Ta((CH3)3CN)(N(CH3)2)N*": "Ta to 2 N and 4 Ta; C to 1 Ta; H to 1 Ta; N to 2 Ta (×2)", "N(CH3)2*": "N to 1 Ta"}, "along_the_path": {"before": {"eV_against_the_top_on_the_structures_mesh": -0.11, "parting_Ta1–N29_Å": 2.38, "bonded": "Ta to 2 N and 3 Ta; C to 1 Ta; H to 1 Ta; N to 1 Ta (×2); N to 2 Ta"}, "top": {"eV_against_the_top_on_the_structures_mesh": 0.0, "parting_Ta1–N29_Å": 3.05, "bonded": "Ta to 2 N and 3 Ta; C to 1 Ta; H to 1 Ta; N to 1 Ta (×2); N to 2 Ta"}, "after": {"eV_against_the_top_on_the_structures_mesh": -0.63, "parting_Ta1–N29_Å": 4.05, "bonded": "Ta to 2 N and 4 Ta; C to 1 Ta; H to 1 Ta; N to 2 Ta (×3)"}}, "at_the_top": {"bonds_to_the_slab_Å": {"Ta1–N(s)": [2.21, 2.3], "Ta1–Ta(s)": [2.79, 3.12, 3.28], "C2–Ta(s)": [2.7], "H4–Ta(s)": [2.15], "N15–Ta(s)": [2.15], "N29–Ta(s)": [2.13], "N34–Ta(s)": [2.03, 2.15]}, "own_bonds_Å": {"C2–C6": 1.55, "C6–C7": 1.54, "C6–C11": 1.53, "Ta1–N15": 2.02, "C6–N15": 1.48, "Ta1–N20": 2.01, "C16–N20": 1.45, "N20–C21": 1.46, "C25–N29": 1.48, "N29–C30": 1.46, "Ta1–N34": 1.95}, "bader_charge_e": -1.21, "bader_charges_e": {"Ta1": 2.28, "C2": -0.12, "C6": 0.38, "C7": 0.01, "C11": 0.03, "N15": -1.29, "C16": 0.34, "N20": -1.15, "C21": 0.33, "C25": 0.3, "N29": -1.16, "C30": 0.31, "N34": -1.44}, "work_function_eV": {"clean": 4.27, "with_it": 3.64}, "d_band_centre_of_the_bonded_atoms_when_clean_eV": 0.88, "largest_move_of_a_slab_atom_Å": 0.2, "wavenumbers_cm-1": "53i 58 61 80 88 104 105 120 135 148 161 172 184 194 200 210 225 247 255 262 274 280 292 294 310 320 336 355 377 385 413 472 485 513 516 534 552 707 773 864 897 906 940 947 964 1004 1015 1038 1055 1058 1060 1076 1104 1115 1126 1146 1182 1190 1214 1234 1270 1338 1358 1369 1383 1389 1398 1404 1408 1417 1427 1429 1432 1433 1437 1441 1444 1452 1456 1458 1507 2491 2828 2869 2873 2874 2877 2903 2912 2913 2930 2933 2935 2944 3004 3005 3010 3013 3023 3024 3052 3076", "structure_Å": "Ta1 0.00 0.00 1.20; C2 -1.37 4.23 1.81; H3 -2.29 4.03 1.23; H4 -0.50 4.68 1.23; H5 -1.61 4.92 2.63; C6 -0.80 2.89 2.35; C7 -1.91 2.23 3.19; H8 -2.77 1.97 2.55; H9 -1.54 1.30 3.65; H10 -2.25 2.91 3.99; C11 0.41 3.24 3.23; H12 1.17 3.76 2.63; H13 0.86 2.33 3.65; H14 0.10 3.88 4.06; N15 -0.39 1.99 1.25; C16 0.78 -0.45 4.19; H17 1.43 -1.29 4.51; H18 1.41 0.42 3.98; H19 0.13 -0.20 5.05; N20 -0.01 -0.82 3.03; C21 -0.80 -2.02 3.31; H22 -0.15 -2.88 3.53; H23 -1.45 -1.86 4.19; H24 -1.44 -2.27 2.45; C25 3.46 1.94 2.47; H26 3.14 2.96 2.25; H27 3.19 1.68 3.51; H28 4.57 1.90 2.40; N29 2.87 0.98 1.51; C30 3.36 -0.34 1.92; H31 3.23 -0.50 3.00; H32 4.45 -0.46 1.70; H33 2.82 -1.17 1.42; N34 -1.75 -0.58 0.55; Ta(s) -0.73 -1.10 -1.27; Ta(s) -1.13 2.15 -0.76; N(s) 0.39 0.72 -0.85; Ta(s) 2.28 1.75 -0.39; N(s) 0.74 -1.87 0.09; Ta(s) -1.35 5.58 -0.53; Ta(s) -3.40 -0.03 -0.49"}}, "notes": ["Whatever has over nine atoms other than H is in a wider cell than the rest. Each energy is taken against its own cell's clean slab."], "run_times": ["a search for a fragment's poses with the learned potential PET-MAD (202 atoms): 2,939 s on 16 vCPUs (Intel Xeon).", "a search for a step's saddles with the learned potential PET-MAD (202 atoms): 3,036 s on 16 vCPUs (Intel Xeon).", "rev-vdW-DF2 search for a saddle and its ends in our DFT code, with the learned potential PET-MAD choosing the steps, 2 runs (202 atoms): 1,420 to 7,997 s each on 16 vCPUs (AMD EPYC, Intel Xeon).", "rev-vdW-DF2 relaxation of a slab in our DFT code (168 atoms): 202 s on 16 vCPUs (Intel Xeon).", "a run of our DFT code that needed more memory, 2 runs (168 to 202 atoms): 312 to 450 s each on 16 vCPUs (AMD EPYC).", "rev-vdW-DF2 single point on a slab in our DFT code, with a search for lower electronic states, 2 runs (168 to 202 atoms): 615 to 890 s each on 32 vCPUs (AMD EPYC).", "r²SCAN+rVV10 single point on a slab in our DFT code, with a search for lower electronic states, 2 runs (168 to 202 atoms): 559 to 1,000 s each on 16 vCPUs (AMD EPYC, Intel Xeon).", "optB88-vdW single point on a slab in our DFT code, with a search for lower electronic states, 2 runs (168 to 202 atoms): 416 to 496 s each on 16 vCPUs (Intel Xeon).", "RPBE single point on a slab in our DFT code, with a search for lower electronic states, 2 runs (168 to 202 atoms): 179 to 431 s each on 16 vCPUs (AMD EPYC, Intel Xeon).", "rev-vdW-DF2 single point on a slab in our DFT code, with a search for lower electronic states (168 atoms): 192 s on 16 vCPUs (AMD EPYC).", "searches for saddles and their ends with a learned potential, and not DFT (202 atoms): 45 s on one shared H100.", "rev-vdW-DF2 force constants of an adsorbate by finite differences in our DFT code, 6 runs (202 atoms): 3,579 to 7,378 s each on 16 vCPUs (AMD EPYC, Intel Xeon)."]}